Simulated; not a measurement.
{"formula": "Sr3Mn2ZrO9", "space_group": "P-3m1", "property": "band gap and magnetic moments under pressure", "method": {"name": "r²SCAN+U (U = 1.7 eV on Mn), from cells of slightly less and more volume with the shape and atoms relaxed, at 0 K", "program": "dft", "known_error": "In our tests of r²SCAN on nine mostly stiff crystals without moments, the gap's dE/d ln V was on average 1.0 eV from the measured one and its dE/dP 7 meV per GPa, though a soft crystal's error per GPa can be many times that, and those tests say nothing of a magnet's slopes."}, "notes": ["The remaining notes are on the crystal's structure and ground state.", "In our tests on oxides, the gap in r²SCAN with a U missed measured ones by 0.5 eV on average, and was about as often too wide as too narrow.", "r²SCAN+U can choose the wrong magnetic order, or give one to a crystal that really has none."], "values": {"gap_slope_with_pressure_meV_per_GPa": 35.7, "gap_slope_with_log_volume_eV": -6.32, "least_direct_gap_slope_with_log_volume_eV": -6.73, "log_moment_slope_with_log_volume": 0.47, "hydrostatic_bulk_modulus_GPa": 177}, "structure": {"cell": {"a": 5.514, "c": 6.796}, "sites": [["Sr", "1a", 0, 0, 0], ["Sr", "2d", "1/3", "2/3", 0.3158], ["Mn", "2d", "1/3", "2/3", 0.8392], ["Zr", "1b", 0, 0, 0.5], ["O", "3e", 0.5, 0, 0], ["O", "6i", 0.1741, 0.8259, 0.6781]], "relaxed_in": "r²SCAN+U (U = 1.7 eV on Mn)", "starting_structure": "a calculated one from the Alexandria database"}, "ground_state": {"method": "r²SCAN+U", "program": "dft", "energy_above_hull_meV_per_atom": 13, "band_gap_eV": 1.98, "magnetic_order": "antiferromagnetic"}, "notes_on_the_results": {"notes": ["With 2% less and more volume (steps of 0.02 in ln V), and the shape and atoms relaxed, in the same magnetic order, the pressure changes by +3.70 and −3.37 GPa, which is a bulk modulus of 177 GPa. Each 1% of volume changes a by 0.32% and c by 0.36%.", "The r²SCAN+U gap changes by +128 meV when squeezed and by −125 meV when stretched, so dE/d ln V is −6.32 eV and dE/dP is 35.7 meV per GPa.", "The least direct gap changes by +136 meV when squeezed and by −133 meV when stretched, so its dE/d ln V is −6.73 eV and its dE/dP is 38.0 meV per GPa.", "The integral of the spin density's size, which is 0.43 μB per atom, changes by −0.91% when squeezed and by +0.98% when stretched, so d ln m/d ln V is 0.47."]}, "run_times": {"this_property": ["r²SCAN+U relaxation in a fixed cell, 5 runs (15 atoms, 288 k-points, spin-polarised): from 9 s (1 step) to 42 s (5 steps) on 16 vCPUs (AMD EPYC), summing to 2.1 min.", "r²SCAN+U single point with band energies, 3 runs (15 atoms, 288 k-points, bands at 45 k-points, spin-polarised): 14 to 18 s each on 16 vCPUs (AMD EPYC), summing to 47 s.", "Together these used 46 vCPU-minutes."]}}